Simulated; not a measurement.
{"series": "HfO2 with n Sn on cation sites, in a cell of 32 formula units, stress-free", "what_changes": "the number n", "about": "These values are gathered from the members' own records, and the series may have further members that aren't given here. A pair of members is compared in the methods that have both. The methods disagree on it if two put it in opposite orders, each by more than any stated margin, and it's otherwise too close to tell if one is within that margin. Signs are counted likewise. A percentage is null where the mean size is within the margin. Agreement between methods doesn't show that they're right.", "quantities": [{"quantity": "the monoclinic (P2₁/c) phase's energy over the polar phase's, in meV per formula unit", "methods_and_checks": ["DFT, from structures that the learned potential PET-MAD proposed. Each semilocal functional has its own relaxations, and any other method is a single point on those of r²SCAN+rVV10. The nearest checks against measurements follow, for r²SCAN+rVV10. The tetragonal phase's energy over the monoclinic's at 0 K, against the heats of that change in hot HfO2 and ZrO2: 28% too high on 2 values (mark 30%); the change is 98% off. This missed our marks. Whether the dopants with which one lab found a high remanent polarisation (Y, La, Sr, Ba, Nd, Sm and Er) favour polar over monoclinic HfO2, at 6.25%, more than those with a low one (Al, Ga, In, Mg, Co and Ni): 42 of 42 pairs go the right way. This met our marks. The order within either group wasn't tested. Which way HfO2's phases move with more Y, Sr, Ba, Mg or Ce, against experiment: 5 of 6 go the right way. This met our marks. The wrong one is Mg's."], "members": [{"member": "n = 0 (Hf32O64)", "r²SCAN+rVV10": -44.2, "r²SCAN": -61.7, "PBEsol": -60.8, "LDA": -49.6, "HSE06": -69.3, "RPA@r²SCAN": -45.1}, {"member": "n = 1 (Hf31SnO64)", "r²SCAN+rVV10": -41.9, "r²SCAN": -59.4, "PBEsol": -58.1, "LDA": -46.9, "HSE06": -67.3}, {"member": "n = 2 (Hf30Sn2O64)", "r²SCAN+rVV10": -39.7, "r²SCAN": -57.2, "PBEsol": -55.5, "LDA": -44.3}, {"member": "n = 4 (Hf28Sn4O64)", "r²SCAN+rVV10": -34.3, "r²SCAN": -51.3, "PBEsol": -49.5, "LDA": -38.4, "HSE06": -59.9}, {"member": "n = 6 (Hf26Sn6O64)", "r²SCAN+rVV10": -31.0, "r²SCAN": -48.0, "PBEsol": -45.0, "LDA": -33.8, "HSE06": -59.0}, {"member": "n = 8 (Hf24Sn8O64)", "note": "The polar phase isn't kept in r²SCAN.", "r²SCAN+rVV10": -33.2, "PBEsol": -44.6, "LDA": -33.2, "HSE06": -63.9}, {"member": "n = 12 (Hf20Sn12O64)", "note": "No value, as the polar phase relaxed to a structure nearer to the Pbcn phase."}]}, {"quantity": "the tetragonal (P4₂/nmc) phase's energy over the polar phase's, in meV per formula unit", "methods_and_checks": ["DFT, from structures that the learned potential PET-MAD proposed. Each semilocal functional has its own relaxations, and any other method is a single point on those of r²SCAN+rVV10. The nearest checks against measurements follow, for r²SCAN+rVV10. The tetragonal phase's energy over the monoclinic's at 0 K, against the heats of that change in hot HfO2 and ZrO2: 28% too high on 2 values (mark 30%); the change is 98% off. This missed our marks. Whether the dopants with which one lab found a high remanent polarisation (Y, La, Sr, Ba, Nd, Sm and Er) favour polar over monoclinic HfO2, at 6.25%, more than those with a low one (Al, Ga, In, Mg, Co and Ni): 42 of 42 pairs go the right way. This met our marks. The order within either group wasn't tested. Which way HfO2's phases move with more Y, Sr, Ba, Mg or Ce, against experiment: 5 of 6 go the right way. This met our marks. The wrong one is Mg's."], "members": [{"member": "n = 0 (Hf32O64)", "r²SCAN+rVV10": 81.3, "r²SCAN": 82.7, "PBEsol": 75.3, "LDA": 68.3, "HSE06": 77.2, "RPA@r²SCAN": 74.4}, {"member": "n = 1 (Hf31SnO64)", "note": "Its own record lists a doubt. Of the Hf and Zr that could have eight bonds in the tetragonal cell, fewer keep them in r²SCAN (65%) than in r²SCAN+rVV10 (100%). So that cell has distorted there, and part of the difference between the functionals is one of structure.", "r²SCAN+rVV10": 78.5, "PBEsol": 72.1, "HSE06": 72.9}, {"member": "n = 2 (Hf30Sn2O64)", "note": "Its own record lists a doubt. Of the Hf and Zr that could have eight bonds in the tetragonal cell, fewer keep them in r²SCAN (27%) than in r²SCAN+rVV10 (83%). So that cell has distorted there, and part of the difference between the functionals is one of structure.", "r²SCAN+rVV10": 73.8, "PBEsol": 67.6, "LDA": 63.0, "HSE06": 64.6}, {"member": "n = 4 (Hf28Sn4O64)", "note": "Its own record lists a doubt. The cell that is listed as tetragonal is so only on average. It has distorted with the cell's own period, and only 61% of the Hf and Zr that could have eight bonds keep them. An undistorted tetragonal phase would lie higher.", "r²SCAN+rVV10": 62.6, "r²SCAN": 58.3, "PBEsol": 55.9, "LDA": 57.3, "HSE06": 49.8}, {"member": "n = 6 (Hf26Sn6O64)", "note": "Its own record lists a doubt. The cell that is listed as tetragonal is so only on average. It has distorted with the cell's own period, and only 62% of the Hf and Zr that could have eight bonds keep them. An undistorted tetragonal phase would lie higher. In r²SCAN, the tetragonal phase relaxed to a structure nearer to the polar phase.", "r²SCAN+rVV10": 55.7, "PBEsol": 49.5, "LDA": 51.6, "HSE06": 43.3}, {"member": "n = 8 (Hf24Sn8O64)", "note": "The polar phase isn't kept in r²SCAN. Its own record lists a doubt. The cell that is listed as tetragonal is so only on average. It has distorted with the cell's own period, and only 58% of the Hf and Zr that could have eight bonds keep them. An undistorted tetragonal phase would lie higher.", "r²SCAN+rVV10": 40.1, "PBEsol": 36.3, "LDA": 40.4, "HSE06": 24.3}, {"member": "n = 12 (Hf20Sn12O64)", "note": "No value, as the polar phase relaxed to a structure nearer to the Pbcn phase."}]}, {"quantity": "the polar phase's gap, in eV", "methods_and_checks": ["DFT, from structures that the learned potential PET-MAD proposed. Each semilocal functional has its own relaxations, and any other method is a single point on those of r²SCAN+rVV10. The gap counts a defect's level. The nearest checks against measurements follow. The HSE06 gap, against a film of Hf0.5Zr0.5O2: 6% too high on 1 value (mark 10%). This met our marks."], "members": [{"member": "n = 0 (Hf32O64)", "r²SCAN+rVV10": 4.98, "r²SCAN": 4.98, "PBEsol": 4.38, "LDA": 4.37, "HSE06": 6.14, "G₀W₀@r²SCAN": 6.47}, {"member": "n = 1 (Hf31SnO64)", "r²SCAN+rVV10": 4.51, "r²SCAN": 4.49, "PBEsol": 3.79, "LDA": 3.86, "HSE06": 5.61}, {"member": "n = 2 (Hf30Sn2O64)", "r²SCAN+rVV10": 4.47, "r²SCAN": 4.45, "PBEsol": 3.75, "LDA": 3.81, "HSE06": 5.58}, {"member": "n = 4 (Hf28Sn4O64)", "r²SCAN+rVV10": 4.43, "r²SCAN": 4.41, "PBEsol": 3.67, "LDA": 3.77, "HSE06": 5.52}, {"member": "n = 6 (Hf26Sn6O64)", "r²SCAN+rVV10": 4.07, "r²SCAN": 4.12, "PBEsol": 3.33, "LDA": 3.43, "HSE06": 5.14}, {"member": "n = 8 (Hf24Sn8O64)", "note": "The polar phase isn't kept in r²SCAN.", "r²SCAN+rVV10": 3.9, "PBEsol": 3.14, "LDA": 3.28, "HSE06": 4.96}, {"member": "n = 12 (Hf20Sn12O64)", "note": "No value, as the polar phase relaxed to a structure nearer to the Pbcn phase."}], "agreement": {"margin": 0.03, "all methods": {"on_each_member's_sign": {"agree": 6, "disagree": 0}, "on_each_pair's_order": {"agree": 14, "disagree": 0, "too_close_to_tell": 1}}, "PBEsol against r²SCAN+rVV10": {"on_each_member's_sign": {"agree": 6, "disagree": 0}, "on_each_pair's_order": {"agree": 15, "disagree": 0}, "mean_difference": -0.717, "mean_absolute_difference_as_percent_of_the_mean_size": 16.3, "mean_absolute_difference_in_changes_between_members_as_percent_of_their_mean_size": 13.9}, "LDA against r²SCAN+rVV10": {"on_each_member's_sign": {"agree": 6, "disagree": 0}, "on_each_pair's_order": {"agree": 15, "disagree": 0}, "mean_difference": -0.64, "mean_absolute_difference_as_percent_of_the_mean_size": 14.6, "mean_absolute_difference_in_changes_between_members_as_percent_of_their_mean_size": 5.6}, "HSE06 against r²SCAN+rVV10": {"on_each_member's_sign": {"agree": 6, "disagree": 0}, "on_each_pair's_order": {"agree": 14, "disagree": 0, "too_close_to_tell": 1}, "mean_difference": 1.1, "mean_absolute_difference_as_percent_of_the_mean_size": 25.0, "mean_absolute_difference_in_changes_between_members_as_percent_of_their_mean_size": 9.3}, "r²SCAN against r²SCAN+rVV10": {"on_each_member's_sign": {"agree": 5, "disagree": 0}, "on_each_pair's_order": {"agree": 10, "disagree": 0}, "mean_difference": -0.002, "mean_absolute_difference_as_percent_of_the_mean_size": 0.5, "mean_absolute_difference_in_changes_between_members_as_percent_of_their_mean_size": 8.4}}}, {"quantity": "the barrier to uniform reversal by the tetragonal structure, in meV per formula unit", "methods_and_checks": ["DFT, from structures that the learned potential PET-MAD proposed. Each semilocal functional has its own relaxations, and any other method is a single point on those of r²SCAN+rVV10. A barrier is its top over the starting state, so it leaves out the larger climb from any lower structure on the way. Barriers have no measured values. The nearest checks against measurements follow, for r²SCAN+rVV10. The steepest slope of a uniform reversal's energy against its polarisation, on the route where it's least, against the coercive fields along c of (111) HfO2 films with Ce, Y or Zr: 7.7 times as large on 5 values (mark 50%). This missed our marks. Films switch by nuclei and moving walls."], "members": [{"member": "n = 0 (Hf32O64)", "r²SCAN+rVV10": 85.6, "r²SCAN": 84.6, "PBEsol": 79.8, "LDA": 78.9, "HSE06": 80.2, "RPA@r²SCAN": 83.9}, {"member": "n = 1 (Hf31SnO64)", "r²SCAN+rVV10": 83.8, "r²SCAN": 82.5, "PBEsol": 76.9, "LDA": 75.7, "HSE06": 77.1}, {"member": "n = 2 (Hf30Sn2O64)", "r²SCAN+rVV10": 83.0, "r²SCAN": 81.6, "PBEsol": 75.9, "LDA": 75.4, "HSE06": 76.6}, {"member": "n = 4 (Hf28Sn4O64)", "r²SCAN+rVV10": 78.3, "r²SCAN": 75.1, "PBEsol": 70.3, "LDA": 71.1, "HSE06": 69.1}, {"member": "n = 6 (Hf26Sn6O64)", "r²SCAN+rVV10": 70.3, "r²SCAN": 66.3, "PBEsol": 63.3, "LDA": 65.5, "HSE06": 59.4}, {"member": "n = 8 (Hf24Sn8O64)", "note": "The polar phase isn't kept in r²SCAN.", "r²SCAN+rVV10": 64.8, "PBEsol": 58.2, "LDA": 63.0, "HSE06": 51.7}, {"member": "n = 12 (Hf20Sn12O64)", "note": "No value, as the polar phase relaxed to a structure nearer to the Pbcn phase."}], "agreement": {"margin": 2.0, "all methods": {"on_each_member's_sign": {"agree": 6, "disagree": 0}, "on_each_pair's_order": {"agree": 13, "disagree": 0, "too_close_to_tell": 2}}, "PBEsol against r²SCAN+rVV10": {"on_each_member's_sign": {"agree": 6, "disagree": 0}, "on_each_pair's_order": {"agree": 13, "disagree": 0, "too_close_to_tell": 2}, "mean_difference": -6.9, "mean_absolute_difference_as_percent_of_the_mean_size": 8.9, "mean_absolute_difference_in_changes_between_members_as_percent_of_their_mean_size": 8.4}, "LDA against r²SCAN+rVV10": {"on_each_member's_sign": {"agree": 6, "disagree": 0}, "on_each_pair's_order": {"agree": 13, "disagree": 0, "too_close_to_tell": 2}, "mean_difference": -6.03, "mean_absolute_difference_as_percent_of_the_mean_size": 7.8, "mean_absolute_difference_in_changes_between_members_as_percent_of_their_mean_size": 27.1}, "HSE06 against r²SCAN+rVV10": {"on_each_member's_sign": {"agree": 6, "disagree": 0}, "on_each_pair's_order": {"agree": 13, "disagree": 0, "too_close_to_tell": 2}, "mean_difference": -8.62, "mean_absolute_difference_as_percent_of_the_mean_size": 11.1, "mean_absolute_difference_in_changes_between_members_as_percent_of_their_mean_size": 36.5}, "r²SCAN against r²SCAN+rVV10": {"on_each_member's_sign": {"agree": 5, "disagree": 0}, "on_each_pair's_order": {"agree": 8, "disagree": 0, "too_close_to_tell": 2}, "mean_difference": -2.18, "mean_absolute_difference_as_percent_of_the_mean_size": 2.7, "mean_absolute_difference_in_changes_between_members_as_percent_of_their_mean_size": 21.9}}}, {"quantity": "the barrier to uniform reversal across the cation planes, in meV per formula unit", "methods_and_checks": ["DFT, from structures that the learned potential PET-MAD proposed. Each semilocal functional has its own relaxations, and any other method is a single point on those of r²SCAN+rVV10. A barrier is its top over the starting state, so it leaves out the larger climb from any lower structure on the way. Barriers have no measured values. The nearest checks against measurements follow, for r²SCAN+rVV10. The steepest slope of a uniform reversal's energy against its polarisation, on the route where it's least, against the coercive fields along c of (111) HfO2 films with Ce, Y or Zr: 7.7 times as large on 5 values (mark 50%). This missed our marks. Films switch by nuclei and moving walls."], "members": [{"member": "n = 0 (Hf32O64)", "r²SCAN+rVV10": 167.7, "r²SCAN": 182.0, "PBEsol": 170.5, "LDA": 166.2, "HSE06": 200.1, "RPA@r²SCAN": 180.2}, {"member": "n = 1 (Hf31SnO64)", "r²SCAN+rVV10": 167.1, "r²SCAN": 181.4, "PBEsol": 169.7, "LDA": 165.4, "HSE06": 198.9}, {"member": "n = 2 (Hf30Sn2O64)", "r²SCAN+rVV10": 166.3, "r²SCAN": 180.7, "PBEsol": 168.6, "LDA": 164.2, "HSE06": 197.7}, {"member": "n = 4 (Hf28Sn4O64)", "r²SCAN+rVV10": 164.6, "r²SCAN": 179.8, "PBEsol": 166.4, "LDA": 161.4, "HSE06": 195.3}, {"member": "n = 6 (Hf26Sn6O64)", "r²SCAN+rVV10": 163.5, "r²SCAN": 180.5, "PBEsol": 164.2, "LDA": 158.2, "HSE06": 195.2}, {"member": "n = 8 (Hf24Sn8O64)", "note": "The polar phase isn't kept in r²SCAN.", "r²SCAN+rVV10": 167.8, "PBEsol": 167.6, "LDA": 161.4, "HSE06": 201.4}, {"member": "n = 12 (Hf20Sn12O64)", "note": "No value, as the polar phase relaxed to a structure nearer to the Pbcn phase."}], "agreement": {"margin": 2.0, "all methods": {"on_each_member's_sign": {"agree": 6, "disagree": 0}, "on_each_pair's_order": {"agree": 2, "disagree": 2, "too_close_to_tell": 11}}, "PBEsol against r²SCAN+rVV10": {"on_each_member's_sign": {"agree": 6, "disagree": 0}, "on_each_pair's_order": {"agree": 6, "disagree": 0, "too_close_to_tell": 9}, "mean_difference": 1.67, "mean_absolute_difference_as_percent_of_the_mean_size": 1.0, "mean_absolute_difference_in_changes_between_members_as_percent_of_their_mean_size": 67.1}, "LDA against r²SCAN+rVV10": {"on_each_member's_sign": {"agree": 6, "disagree": 0}, "on_each_pair's_order": {"agree": 6, "disagree": 0, "too_close_to_tell": 9}, "mean_difference": -3.37, "mean_absolute_difference_as_percent_of_the_mean_size": 2.0, "mean_absolute_difference_in_changes_between_members_as_percent_of_their_mean_size": 115.2}, "HSE06 against r²SCAN+rVV10": {"on_each_member's_sign": {"agree": 6, "disagree": 0}, "on_each_pair's_order": {"agree": 7, "disagree": 0, "too_close_to_tell": 8}, "mean_difference": 31.9, "mean_absolute_difference_as_percent_of_the_mean_size": 19.2, "mean_absolute_difference_in_changes_between_members_as_percent_of_their_mean_size": 55.7}, "r²SCAN against r²SCAN+rVV10": {"on_each_member's_sign": {"agree": 5, "disagree": 0}, "on_each_pair's_order": {"agree": 1, "disagree": 0, "too_close_to_tell": 9}, "mean_difference": 15.0, "mean_absolute_difference_as_percent_of_the_mean_size": 9.1, "mean_absolute_difference_in_changes_between_members_as_percent_of_their_mean_size": 57.8}}}, {"quantity": "the barrier on the lowest free path found, in meV per formula unit", "methods_and_checks": ["DFT, from structures that the learned potential PET-MAD proposed. Each semilocal functional has its own relaxations, and any other method is a single point on those of r²SCAN+rVV10. A barrier is its top over the starting state, so it leaves out the larger climb from any lower structure on the way. On a free path the rows of atoms needn't reverse in step, so its barrier depends on the cell's size. The main method is r²SCAN+rVV10. The other methods have only the saddle that is highest in the main one. Barriers have no measured values. The nearest checks against measurements follow, for r²SCAN+rVV10. The steepest slope of a uniform reversal's energy against its polarisation, on the route where it's least, against the coercive fields along c of (111) HfO2 films with Ce, Y or Zr: 7.7 times as large on 5 values (mark 50%). This missed our marks. Films switch by nuclei and moving walls."], "members": [{"member": "n = 0 (Hf32O64)", "r²SCAN+rVV10": 60.9, "PBEsol": 60.0, "LDA": 59.7}, {"member": "n = 1 (Hf31SnO64)", "r²SCAN+rVV10": 60.7, "PBEsol": 59.6, "LDA": 59.1}, {"member": "n = 2 (Hf30Sn2O64)", "r²SCAN+rVV10": 60.8, "PBEsol": 59.8, "LDA": 59.1}, {"member": "n = 4 (Hf28Sn4O64)", "note": "Its own record lists a doubt. On the free path HSE06 has only a point at the r²SCAN+rVV10 top, and is much lower there. Its own top may lie elsewhere on that path and be higher. The free path's top lies at 0.70 eV a cell in PET-MAD and 1.48 in r²SCAN+rVV10, where an atom has moved 0.09 Å from the path. So the search is a poor guide here, and it wasn't tested that this saddle still joins the two states.", "r²SCAN+rVV10": 46.3, "r²SCAN": 22.8, "PBEsol": 47.7, "HSE06": 3.9}, {"member": "n = 6 (Hf26Sn6O64)", "note": "Its rows are in step at its top. Its own record lists a doubt. In PET-MAD the free path passes through a structure 39 meV per formula unit below both polar states. The barrier that is given counts from the start, and the climb out of that structure is larger. The structure found as the free path's top lies no higher than an end of its path in HSE06 (-12.6 meV per formula unit), so it's no top there, and isn't given as a barrier. The free path's top lies at 0.22 eV a cell in PET-MAD and 0.85 in r²SCAN+rVV10, where an atom has moved 0.16 Å from the path. So the search is a poor guide here, and it wasn't tested that this saddle still joins the two states.", "r²SCAN+rVV10": 26.5, "r²SCAN": 7.3, "PBEsol": 28.9, "LDA": 63.4}, {"member": "n = 8 (Hf24Sn8O64)", "note": "No value, for a reason that its own record gives."}, {"member": "n = 12 (Hf20Sn12O64)", "note": "No value, as the polar phase relaxed to a structure nearer to the Pbcn phase."}]}, {"quantity": "the polarisation that reverses by the tetragonal structure, in μC/cm²", "methods_and_checks": ["DFT, from structures that the learned potential PET-MAD proposed. Each semilocal functional has its own relaxations, and any other method is a single point on those of r²SCAN+rVV10. The nearest checks against measurements follow, for r²SCAN+rVV10. The polarisation by the tetragonal route, against spontaneous ones inferred from Y-doped HfO2 films: 12% off on 3 values (mark 20%). This met our marks. That polarisation, against √3 times the remanent one of (111) HfO2 films with Ce, Y or Zr: 2.1 times as large on 5 values (mark 20%); the changes are 46% off; 2 of 2 go the right way. This missed our marks. A remanent value counts only the part of a film that is polar and switches."], "members": [{"member": "n = 0 (Hf32O64)", "r²SCAN+rVV10": 53.9, "r²SCAN": 52.2, "PBEsol": 54.4, "LDA": 56.9}, {"member": "n = 1 (Hf31SnO64)", "r²SCAN+rVV10": 53.4, "r²SCAN": 51.2, "PBEsol": 53.7, "LDA": 56.2}, {"member": "n = 2 (Hf30Sn2O64)", "r²SCAN+rVV10": 52.7, "r²SCAN": 50.3, "PBEsol": 52.9, "LDA": 55.6}, {"member": "n = 4 (Hf28Sn4O64)", "r²SCAN+rVV10": 51.0, "r²SCAN": 47.7, "PBEsol": 51.0, "LDA": 54.1}, {"member": "n = 6 (Hf26Sn6O64)", "r²SCAN+rVV10": 48.4, "r²SCAN": 42.6, "PBEsol": 48.4, "LDA": 52.3}, {"member": "n = 8 (Hf24Sn8O64)", "note": "The polar phase isn't kept in r²SCAN.", "r²SCAN+rVV10": 44.7, "PBEsol": 45.1, "LDA": 50.4}, {"member": "n = 12 (Hf20Sn12O64)", "note": "No value, as the polar phase relaxed to a structure nearer to the Pbcn phase."}], "agreement": {"margin": 0.3, "all methods": {"on_each_member's_sign": {"agree": 6, "disagree": 0}, "on_each_pair's_order": {"agree": 15, "disagree": 0}}, "PBEsol against r²SCAN+rVV10": {"on_each_member's_sign": {"agree": 6, "disagree": 0}, "on_each_pair's_order": {"agree": 15, "disagree": 0}, "mean_difference": 0.233, "mean_absolute_difference_as_percent_of_the_mean_size": 0.5, "mean_absolute_difference_in_changes_between_members_as_percent_of_their_mean_size": 6.1}, "LDA against r²SCAN+rVV10": {"on_each_member's_sign": {"agree": 6, "disagree": 0}, "on_each_pair's_order": {"agree": 15, "disagree": 0}, "mean_difference": 3.57, "mean_absolute_difference_as_percent_of_the_mean_size": 7.0, "mean_absolute_difference_in_changes_between_members_as_percent_of_their_mean_size": 28.1}, "r²SCAN against r²SCAN+rVV10": {"on_each_member's_sign": {"agree": 5, "disagree": 0}, "on_each_pair's_order": {"agree": 10, "disagree": 0}, "mean_difference": -3.08, "mean_absolute_difference_as_percent_of_the_mean_size": 5.9}}}, {"quantity": "the polarisation that reverses across the cation planes, in μC/cm²", "methods_and_checks": ["DFT, from structures that the learned potential PET-MAD proposed. Each semilocal functional has its own relaxations, and any other method is a single point on those of r²SCAN+rVV10. The nearest checks against measurements follow, for r²SCAN+rVV10. The polarisation by the tetragonal route, against spontaneous ones inferred from Y-doped HfO2 films: 12% off on 3 values (mark 20%). This met our marks. That polarisation, against √3 times the remanent one of (111) HfO2 films with Ce, Y or Zr: 2.1 times as large on 5 values (mark 20%); the changes are 46% off; 2 of 2 go the right way. This missed our marks. A remanent value counts only the part of a film that is polar and switches."], "members": [{"member": "n = 0 (Hf32O64)", "r²SCAN+rVV10": 68.2, "r²SCAN": 69.3, "PBEsol": 67.7, "LDA": 67.4}, {"member": "n = 1 (Hf31SnO64)", "r²SCAN+rVV10": 68.7, "r²SCAN": 70.2, "PBEsol": 68.4, "LDA": 68.0}, {"member": "n = 2 (Hf30Sn2O64)", "PBEsol": 69.2, "LDA": 68.6}, {"member": "n = 4 (Hf28Sn4O64)", "r²SCAN+rVV10": 71.1, "r²SCAN": 73.8, "PBEsol": 71.0, "LDA": 70.0}, {"member": "n = 6 (Hf26Sn6O64)", "r²SCAN+rVV10": 73.4, "PBEsol": 73.2, "LDA": 71.6}, {"member": "n = 8 (Hf24Sn8O64)", "note": "The polar phase isn't kept in r²SCAN.", "r²SCAN+rVV10": 76.0, "PBEsol": 75.7, "LDA": 73.2}, {"member": "n = 12 (Hf20Sn12O64)", "note": "No value, as the polar phase relaxed to a structure nearer to the Pbcn phase."}]}]}